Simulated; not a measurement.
{"formula": "TiSnGeO6", "space_group": "P-31c", "property": "orbital make-up of the electronic states", "method": {"name": "r²SCAN, with Löwdin's projections of the states", "program": "our DFT code", "known_error": "In our tests on 61 crystals, our DFT code and VASP agreed within 0.05 eV on a centre and 1 point on a share nine times in ten, but another choice of orbitals often changes a share by 10 to 60% of itself, and typically moves a centre by 0.1 eV, or by 0.3 for an early metal's d and 0.7 for a metal's p."}, "notes": ["Our DFT code projects the states on free atoms' orbitals, made orthogonal by Löwdin's method, and our own script averages over energy, so counts and shares are approximate.", "A shell's centre is the mean energy of the middle 80% of its filled states, over all its element's atoms, and its marks are the means around their 10% and 90% points. Its count includes its share of the bonds, so a formally empty shell has one too.", "What a shell has below the lowest energy that is counted, as in the 2s bands of N, O and F, is left out, so its count can be short.", "Energies are from the valence-band top, and states are counted down to −12 eV, or −17 for Sn 5s and Ge 4s. A shell may have gaps between its marks, so its centre is a mean and needn't be a level. Weight in a distant band can pull a mark far out, and the centre too.", "The shares of the highest filled and the lowest empty state are means over any states that are degenerate with them. Those within 0.3 eV can differ, since a flatter band nearby can outweigh that state.", "The rest of the states lies in shells that aren't named, such as most elements' outer s, or in no orbital, as between the atoms. Most metals' empty p shells aren't projected on, so their neighbours' counts and shares take in part of that weight.", "These states are calculated without spin–orbit coupling, which would split Sn 5p.", "The remaining notes are on the crystal's structure and ground state.", "The gap in r²SCAN is typically 20 to 30% too narrow, by our tests."], "structure": {"cell": {"a": 4.95, "c": 8.871}, "sites": [["Ti", "2c", "1/3", "2/3", 0.25], ["Sn", "2b", 0, 0, 0], ["Ge", "2d", "2/3", "1/3", 0.25], ["O", "12i", 0.0093, 0.3528, 0.6331]], "relaxed_in": "r²SCAN", "starting_structure": "a calculated one from the Alexandria database"}, "values": {"filled_shells": {"Ti 3d": {"electrons_per_atom": 1.9, "centre_eV": -3.19, "lower_mark_eV": -5.7, "upper_mark_eV": -1.1}, "Sn 5s": {"electrons_per_atom": 0.6, "centre_eV": -6.79, "lower_mark_eV": -8.3, "upper_mark_eV": -4.1}, "Sn 5p": {"electrons_per_atom": 0.9, "centre_eV": -4.25, "lower_mark_eV": -6.4, "upper_mark_eV": -2.3}, "Ge 4s": {"electrons_per_atom": 0.6, "centre_eV": -7.55, "lower_mark_eV": -8.5, "upper_mark_eV": -4.7}, "Ge 4p": {"electrons_per_atom": 0.9, "centre_eV": -4.58, "lower_mark_eV": -6.1, "upper_mark_eV": -2.8}, "O 2p": {"electrons_per_atom": 5.0, "centre_eV": -2.51, "lower_mark_eV": -5.7, "upper_mark_eV": -0.5}}, "shares_within_0.3_eV_of_the_valence_band_top_percent": {"O 2p": 97, "Ti 3d": 2, "the rest": 1}, "shares_within_0.3_eV_of_the_conduction_band_bottom_percent": {"Ti 3d": 68, "Sn 5s": 15, "O 2p": 9, "Sn 5p": 1, "Ge 4p": 1, "Ge 4s": 1, "the rest": 4}, "shares_of_the_highest_filled_state_percent": {"O 2p": 99, "the rest": 1}, "shares_of_the_lowest_empty_state_percent": {"Ti 3d": 63, "Sn 5s": 21, "O 2p": 8, "Ge 4p": 2, "Sn 5p": 1, "the rest": 5}}, "ground_state": {"method": "r²SCAN", "program": "our DFT code", "energy_above_hull_meV_per_atom": 63, "magnetic_order": "none"}, "run_times": {"this_property": ["Our DFT code, r²SCAN single point with density of states (18 atoms, 108 k-points, 1,183-point k-mesh for the density of states): 17 s on 16 vCPUs (AMD EPYC)."]}}